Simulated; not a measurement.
{"material": "amorphous SiO₂/largely crystalline HfO₂ with an oxide layer of 50% Eu and 50% Nb", "family": "dipole layers between amorphous silica and largely crystalline hafnia", "design": {"dopant": "Eu", "codopant": "Nb", "share": 50}, "added_cations_1e14_per_cm2": {"Eu": 3.63, "Nb": 3.63}, "method": "Learned potentials made this structure. NEP89 quenched the two films, and PET-MAD relaxed them, and then, with every mass set to 25 u, melted the middle of the stack at 5000 K, held it at 3200 K for 4.5 ps, cooled it to 1400 K in 9 ps and then to 100 K, and relaxed it. r²SCAN in VASP at 420 eV (PAW, Γ point, dipole correction) then relaxed it for up to 12 steps, towards 0.12 eV/Å. Atoms tagged 0 stayed where the potentials put them, and those tagged 2 moved as one body. A threshold shift is the vacuum step of a blank, which is the same stack with a layer of HfO₂, less this stack's. The learned potential is poor for open 4f shells, so it melted Y in place of Eu, and only the DFT relaxation tells the two apart. There Eu is trivalent, with its 4f electrons held in the core, so their levels are left out of the gap. Our DFT code has no PAW file of Eu, Gd or Yb with 4f in the core, so VASP calculated these cells. The undoped ones are our DFT code's.", "check_against_measurements": "This method missed its check: for six elements, differences between mean shifts were 0.32 V off, where 0.25 was allowed and predicting no change gives 0.44. That supports a large change's direction, and not its size. The other quantities are unchecked. No measured shift was compared for Eu. No measured shift was compared for Nb.", "limits": "There is no silicon channel, gate metal or fixed charge, and the layer was put at the interface by hand. The potentials have no explicit long-range electrostatics. PET-MAD's energies favour large dipoles more than r²SCAN's do, so it probably exaggerates differences between layers. The slab's free faces can set its gap. The melt's height is fixed by an assumed volume for each oxide, which the added thickness mostly repeats.", "note": "This is one small glass. Its step scatters from glass to glass by 0.6 to 1.2 V, depending on the layer, so only the mean of many is a prediction. A state's shares are of its weight inside VASP's PAW spheres, and another division would give other shares.", "zero_of_the_shifts": "The blank only adds HfO₂ to HfO₂, which should shift nothing, yet its vacuum step lies 0.26 ± 0.05 V from that of the stack with no layer, for an unknown cause. So the zero of these shifts is unsure by about that much, and those from the blank were mostly more negative than the measured ones. This layer's mean shift is negative from the blank and positive from the stack with no layer, so the calculation doesn't show which way it moves a threshold.", "threshold_shift_of_all_cells_V": {"mean": -0.213, "standard_error": 0.067, "cells": 127, "mean_from_the_stack_with_no_layer": 0.052}, "r2SCAN": {"vacuum_step_hafnia_less_silica_eV": -0.725, "slab_gap_eV": 3.61, "highest_filled_state_shares": {"Si": 0.0, "O": 0.9, "Hf": 0.05, "Eu": 0.03, "Nb": 0.01}, "lowest_empty_state_shares": {"Si": 0.01, "O": 0.13, "Hf": 0.01, "Eu": 0.04, "Nb": 0.81}, "threshold_shift_V": -1.192, "largest_force_left_eV_per_angstrom": 0.076, "dopants": {"Eu": {"effective_coordination_number": 5.33, "oxygen_bond_angstrom": 2.338, "share_of_its_oxygens_on_Si": 0.22, "share_of_its_oxygens_on_Hf": 0.5}, "Nb": {"effective_coordination_number": 4.49, "oxygen_bond_angstrom": 1.924, "share_of_its_oxygens_on_Si": 0.22, "share_of_its_oxygens_on_Hf": 0.39}}, "Si_O_Si_bridges": 45, "oxygens_on_one_Si": 6, "O_O_bonds": 0}, "structure_from_the_learned_potentials": {"cell_angstrom": [10.5, 10.5, 29.0], "elements": "Si Si O O Si O Si O O O O O Si O O O Si O O O O Si O O Si O O O O O Si O O O O O O Si O O Si O O O Si O O O O O O Si O Si O O O Si O Si Si O Si Si Si Si Si O Si O Si O O O O Hf O Hf O O Hf O O Hf Hf Hf O Hf Hf O Hf O O O O O O O O Hf Hf O O O Hf Hf O Hf O O O O O Hf O O Hf Hf O O O Hf O O O O O Hf O O O Hf Hf O O O O Hf Hf Hf O O O O O O Eu O Nb O Nb Eu O O O O O O Nb O Eu O O Eu O O O Nb", "tags": "111011001010100101001111001110011000111011100111001000000111101000000110222122221111121121111222212122212212221121122211112111211122212211212121111111111111111111111111", "positions_angstrom": [[9.151, 9.06, 10.485], [0.432, 5.317, 10.478], [10.497, 9.004, 11.392], [8.092, 8.083, 7.471], [0.282, 3.056, 8.682], [6.913, 4.188, 10.414], [3.524, 4.917, 7.496], [3.116, 3.634, 6.552], [2.435, 8.832, 9.994], [4.098, 6.416, 5.005], [0.896, 0.222, 13.359], [0.769, 2.7, 5.575], [1.442, 8.178, 11.121], [2.774, 8.664, 5.975], [2.64, 6.227, 7.137], [7.681, 1.742, 9.426], [5.498, 5.743, 5.637], [0.548, 4.598, 9.028], [1.29, 6.825, 5.049], [4.812, 10.078, 5.569], [5.2, 8.568, 9.897], [3.152, 4.186, 10.632], [9.267, 7.676, 9.716], [4.101, 0.203, 10.591], [6.309, 0.128, 5.763], [5.06, 5.32, 7.143], [5.574, 8.114, 12.539], [3.112, 2.55, 10.635], [3.354, 4.686, 9.105], [6.863, 2.955, 7.206], [2.055, 2.389, 6.532], [5.147, 1.985, 8.955], [1.052, 6.772, 10.433], [10.346, 6.828, 7.39], [1.585, 2.335, 8.09], [8.13, 5.674, 8.484], [6.671, 0.769, 17.0], [5.922, 3.851, 11.671], [5.55, 2.264, 11.546], [6.619, 6.899, 5.581], [8.978, 1.223, 10.209], [10.272, 2.264, 10.013], [6.408, 9.284, 14.762], [3.594, 10.123, 8.004], [2.75, 7.057, 5.744], [9.331, 5.3, 10.813], [6.918, 6.687, 10.699], [3.74, 9.384, 14.023], [6.418, 1.572, 5.004], [9.166, 7.465, 5.149], [6.747, 4.143, 13.019], [3.431, 10.082, 6.397], [10.021, 4.987, 5.638], [7.791, 7.989, 5.863], [2.642, 0.963, 6.034], [6.151, 4.342, 5.029], [6.517, 0.387, 7.348], [6.278, 8.126, 11.092], [7.69, 9.066, 11.26], [3.847, 9.491, 9.545], [4.513, 1.724, 10.424], [9.66, 3.036, 7.559], [7.834, 5.472, 10.108], [9.029, 7.041, 8.31], [10.364, 6.546, 5.779], [6.956, 3.012, 5.573], [6.589, 1.735, 8.233], [8.534, 3.008, 5.176], [9.867, 3.431, 5.984], [1.633, 4.458, 11.282], [5.125, 8.574, 14.078], [7.341, 9.453, 5.31], [6.03, 7.429, 23.99], [8.422, 9.178, 21.983], [3.222, 0.428, 23.938], [5.468, 5.769, 19.57], [5.701, 2.179, 22.179], [9.839, 0.425, 22.468], [6.029, 0.429, 23.991], [3.172, 9.179, 21.981], [5.205, 0.82, 18.386], [4.612, 10.44, 20.267], [0.637, 4.095, 16.259], [2.882, 3.034, 19.752], [0.19, 3.448, 18.154], [7.173, 9.178, 23.568], [7.137, 7.067, 19.966], [8.372, 1.974, 19.944], [4.588, 7.428, 22.464], [4.486, 4.209, 20.399], [10.041, 9.121, 19.449], [7.448, 3.298, 15.75], [3.462, 10.361, 17.94], [5.701, 5.678, 22.178], [3.172, 2.18, 21.981], [0.78, 0.425, 23.994], [3.172, 5.682, 21.981], [4.264, 2.495, 18.51], [8.47, 3.929, 23.942], [8.75, 5.682, 19.841], [1.925, 5.676, 23.568], [6.029, 3.93, 23.992], [0.45, 9.177, 22.181], [1.357, 1.902, 19.033], [7.174, 5.678, 23.569], [1.925, 2.176, 23.568], [10.414, 1.525, 16.99], [7.174, 2.177, 23.569], [0.78, 3.926, 23.996], [3.22, 3.928, 23.937], [8.158, 9.266, 18.735], [9.638, 0.506, 20.309], [8.422, 2.179, 21.984], [3.363, 8.982, 19.437], [7.975, 7.336, 16.599], [3.222, 7.429, 23.94], [9.837, 7.426, 22.469], [4.588, 3.929, 22.464], [9.508, 5.419, 17.985], [9.628, 3.827, 20.287], [8.637, 2.712, 18.13], [7.168, 9.128, 16.702], [0.45, 5.676, 22.182], [1.524, 9.696, 19.49], [0.102, 8.895, 17.582], [9.889, 7.348, 20.328], [0.449, 2.177, 22.184], [8.465, 1.582, 16.363], [7.112, 4.638, 19.243], [1.796, 4.408, 18.927], [0.781, 7.426, 23.993], [1.926, 9.175, 23.568], [9.837, 3.926, 22.469], [9.014, 1.866, 14.391], [8.471, 7.429, 23.943], [8.471, 0.427, 23.941], [2.503, 1.9, 16.467], [6.58, 9.034, 20.014], [4.589, 0.43, 22.466], [1.462, 0.304, 17.552], [5.7, 9.179, 22.178], [6.818, 0.811, 19.783], [8.422, 5.68, 21.984], [4.712, 7.605, 20.348], [3.201, 7.463, 18.05], [10.434, 8.441, 14.359], [7.415, 5.172, 16.925], [1.832, 9.866, 15.835], [3.604, 6.616, 16.416], [5.669, 9.082, 18.242], [8.383, 3.839, 14.052], [0.656, 2.26, 12.41], [9.804, 3.802, 12.879], [2.111, 2.998, 13.783], [9.29, 10.301, 9.471], [8.801, 5.37, 14.976], [8.694, 10.116, 15.833], [2.105, 8.022, 12.538], [1.75, 9.219, 14.146], [9.052, 1.017, 11.789], [10.199, 7.164, 16.174], [4.826, 7.311, 15.128], [2.002, 7.063, 15.607], [9.174, 10.178, 13.699], [3.527, 4.742, 15.997], [5.355, 5.886, 17.612], [4.464, 4.63, 11.497], [2.234, 3.416, 15.563]]}, "structure_after_r2SCAN": {"cell_angstrom": [10.5, 10.5, 29.0], "elements": "Si Si O O Si O Si O O O O O Si O O O Si O O O O Si O O Si O O O O O Si O O O O O O Si O O Si O O O Si O O O O O O Si O Si O O O Si O Si Si O Si Si Si Si Si O Si O Si O O O O Hf O Hf O O Hf O O Hf Hf Hf O Hf Hf O Hf O O O O O O O O Hf Hf O O O Hf Hf O Hf O O O O O Hf O O Hf Hf O O O Hf O O O O O Hf O O O Hf Hf O O O O Hf Hf Hf O O O O O O Eu O Nb O Nb Eu O O O O O O Nb O Eu O O Eu O O O Nb", "tags": "111011001010100101001111001110011000111011100111001000000111101000000110222122221111121121111222212122212212221121122211112111211122212211212121111111111111111111111111", "positions_angstrom": [[9.205, 9.101, 10.454], [0.452, 5.352, 10.488], [10.495, 9.009, 11.441], [8.092, 8.083, 7.471], [0.292, 3.092, 8.684], [6.919, 4.199, 10.396], [3.524, 4.917, 7.496], [3.116, 3.634, 6.552], [2.402, 8.892, 9.974], [4.098, 6.416, 5.005], [1.048, 0.303, 13.275], [0.769, 2.7, 5.575], [1.47, 8.238, 11.161], [2.774, 8.664, 5.975], [2.64, 6.227, 7.137], [7.696, 1.72, 9.407], [5.498, 5.743, 5.637], [0.569, 4.639, 9.021], [1.29, 6.825, 5.049], [4.812, 10.078, 5.569], [5.181, 8.564, 9.899], [3.175, 4.201, 10.628], [9.341, 7.726, 9.673], [4.138, 0.211, 10.592], [6.309, 0.128, 5.763], [5.06, 5.32, 7.143], [5.724, 8.201, 12.556], [3.138, 2.566, 10.641], [3.375, 4.682, 9.095], [6.863, 2.955, 7.206], [2.055, 2.389, 6.532], [5.158, 1.993, 8.963], [1.091, 6.8, 10.528], [10.346, 6.828, 7.39], [1.585, 2.335, 8.09], [8.13, 5.674, 8.484], [6.862, 1.026, 16.926], [5.942, 3.88, 11.671], [5.572, 2.289, 11.562], [6.619, 6.899, 5.581], [9.007, 1.274, 10.222], [10.27, 2.341, 10.024], [6.78, 9.551, 14.599], [3.594, 10.123, 8.004], [2.75, 7.057, 5.744], [9.339, 5.356, 10.768], [6.937, 6.72, 10.679], [4.0, 9.59, 14.027], [6.418, 1.572, 5.004], [9.166, 7.465, 5.149], [6.777, 4.239, 12.992], [3.431, 10.082, 6.397], [10.021, 4.987, 5.638], [7.791, 7.989, 5.863], [2.642, 0.963, 6.034], [6.151, 4.342, 5.029], [6.517, 0.387, 7.348], [6.318, 8.172, 11.059], [7.702, 9.129, 11.124], [3.839, 9.504, 9.55], [4.535, 1.738, 10.442], [9.66, 3.036, 7.559], [7.833, 5.487, 10.103], [9.029, 7.041, 8.31], [10.364, 6.546, 5.779], [6.956, 3.012, 5.573], [6.589, 1.735, 8.233], [8.534, 3.008, 5.176], [9.867, 3.431, 5.984], [1.664, 4.48, 11.256], [5.413, 8.821, 14.066], [7.341, 9.453, 5.31], [6.249, 7.8, 23.947], [8.642, 9.549, 21.94], [3.442, 0.8, 23.894], [5.719, 6.106, 19.641], [5.92, 2.55, 22.136], [10.058, 0.796, 22.425], [6.249, 0.801, 23.947], [3.392, 9.551, 21.938], [5.411, 1.108, 18.318], [4.83, 10.787, 20.226], [0.84, 4.434, 16.299], [3.144, 3.346, 19.711], [0.419, 3.735, 18.193], [7.393, 9.549, 23.524], [7.371, 7.408, 19.935], [8.492, 2.381, 19.921], [4.807, 7.8, 22.42], [4.702, 4.54, 20.379], [10.235, 9.515, 19.467], [7.601, 3.482, 15.744], [3.659, 10.652, 17.931], [5.92, 6.049, 22.135], [3.391, 2.551, 21.938], [1.0, 0.797, 23.95], [3.391, 6.053, 21.938], [4.531, 2.806, 18.475], [8.69, 4.301, 23.899], [8.982, 6.046, 19.836], [2.145, 6.047, 23.525], [6.249, 4.301, 23.949], [0.67, 9.549, 22.137], [1.614, 2.22, 19.039], [7.394, 6.049, 23.526], [2.144, 2.548, 23.525], [10.624, 1.843, 17.034], [7.394, 2.549, 23.526], [0.999, 4.298, 23.953], [3.44, 4.3, 23.893], [8.368, 9.57, 18.7], [9.791, 0.915, 20.262], [8.641, 2.551, 21.941], [3.552, 9.33, 19.473], [8.192, 7.621, 16.604], [3.441, 7.8, 23.896], [10.057, 7.798, 22.426], [4.808, 4.301, 22.421], [9.716, 5.732, 17.999], [9.874, 4.182, 20.254], [8.824, 3.052, 18.097], [7.382, 9.396, 16.704], [0.669, 6.048, 22.138], [1.723, 10.042, 19.511], [0.334, 9.256, 17.618], [10.098, 7.723, 20.303], [0.669, 2.548, 22.14], [8.696, 1.843, 16.356], [7.345, 4.934, 19.356], [2.039, 4.709, 18.897], [1.001, 7.798, 23.95], [2.146, 9.547, 23.524], [10.057, 4.298, 22.426], [9.267, 2.093, 14.386], [8.69, 7.8, 23.9], [8.69, 0.798, 23.898], [2.711, 2.236, 16.5], [6.789, 9.373, 19.983], [4.809, 0.801, 22.422], [1.678, 0.619, 17.551], [5.919, 9.551, 22.134], [7.036, 1.12, 19.689], [8.641, 6.052, 21.94], [4.948, 7.961, 20.333], [3.356, 7.786, 18.114], [10.624, 8.598, 14.42], [7.607, 5.402, 16.934], [1.985, 10.259, 15.795], [3.894, 6.962, 16.488], [5.884, 9.395, 18.218], [8.469, 4.042, 14.011], [0.712, 2.379, 12.499], [9.901, 4.063, 12.831], [2.249, 3.281, 13.785], [9.418, 10.37, 9.488], [8.863, 5.606, 14.913], [8.927, 10.375, 15.909], [2.239, 8.173, 12.53], [1.974, 9.378, 14.177], [9.025, 1.094, 11.802], [10.471, 7.417, 16.308], [5.217, 7.681, 15.276], [2.342, 7.489, 15.547], [9.221, 10.223, 13.719], [3.768, 5.097, 15.99], [5.566, 6.202, 17.697], [4.484, 4.654, 11.493], [2.448, 3.755, 15.56]]}, "run_times": ["melt and quench of 2 cells with the learned potential PET-MAD, 64 runs (168 atoms): 2,501 to 6,194 s each on 4 vCPUs (AMD EPYC, Intel Xeon).", "r²SCAN relaxation in VASP, 128 runs (168 atoms): 1,434 to 18,487 s each on 16 vCPUs (AMD EPYC, Intel Xeon).", "HSE06 single point in VASP, 4 runs (168 atoms): 1,682 to 2,807 s each on 16 vCPUs (AMD EPYC, Intel Xeon)."]}